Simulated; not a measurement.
{"formula": "Tl3Sc2US6", "space_group": "C2/m", "property": "magnetic ground state among collinear orders", "method": {"name": "r²SCAN", "program": "dft", "known_error": "On compounds of Ce, Yb and the actinides in our tests, it told rightly whether a magnet has a net moment or is an antiferromagnet in 29 of 41, and gave moments to 30 of 43 that have no magnetic order. Its competing phases and elements may have used any of our builds. Put on one zero, their energies agreed within 0.13 meV per atom in nine of ten, but about one magnetic run in fifty ended in another state."}, "notes": ["The moments are spins alone, and a site's is that within a sphere whose radius is about 0.4 of its atom's shortest bond.", "The values with spin–orbit coupling rest on a further run, with no atom moved and the spins started along c. All the others leave it out. A small change in an actinide's spin doesn't show that the coupling matters little.", "A partly filled 5f shell has several states in r²SCAN, and a calculation can end in one that is up to 0.1 eV per atom above the lowest, with another gap and another ranking of the magnetic orders.", "The moments on uranium are the spins alone, without the orbital moment, which opposes the spin and is usually as large or larger. The real moments on uranium, and their order, may be quite different, or they may vanish.", "r²SCAN puts the filled 5f levels of uranium too high and the empty ones too low, so the real gap may be much wider than r²SCAN's.", "The ground state's two gaps alone don't show whether spin–orbit coupling has inverted the bands.", "With spin–orbit coupling a gap in r²SCAN is usually too narrow, unless the bands are inverted, so it needn't be nearer the real one than the gap without.", "The nearest spins form triangles, whose three spins can't all be opposed. So a non-collinear order, which this search leaves out, may be lower."], "caution": "Some of these results are doubtful; see the notes after them.", "structure": {"cell": {"a": 6.756, "b": 11.679, "c": 7.856, "beta": 106.6}, "sites": [["Tl", "2a", 0, 0, 0], ["Tl", "4g", 0, 0.3355, 0], ["Sc", "4h", 0, 0.1665, 0.5], ["U", "2d", 0, 0.5, 0.5], ["S", "4i", 0.2118, 0, 0.6899], ["S", "8j", 0.24, 0.3242, 0.6931]], "relaxed_in": "r²SCAN", "starting_structure": "a calculated one from the Alexandria database"}, "values": {"magnetic_order": "antiferromagnetic", "kind_of_order_is_decided_in_this_method": true, "net_moment_μB_per_formula_unit": 0.0, "site_moments_μB": {"U": [2.41, -2.41]}, "with_spin_orbit": {"sizes_of_spin_moments_μB": {"U": 2.23}}, "without_it_on_the_same_k_points": {"sizes_of_spin_moments_μB": {"U": 2.41}}}, "ground_state": {"method": "r²SCAN", "program": "dft", "energy_above_hull_meV_per_atom": 23}, "notes_on_the_results": {"notes": ["By their coarse meshes of k-points, the list's energies can be several meV off.", "Spins are opposed in 2/3 of the U–U pairs at 6.75 Å and in all at 7.86 Å. With its spins parallel, the net moment is 3.00 μB per formula unit, which counts the spin outside the spheres too.", "This is the lowest state found from seven collinear starts. The list's distances and energies, per U, are from rougher runs with fewer k-points, on the structure relaxed from parallel spins. With the two compared states relaxed and with the full k-points, this state lies 4.9 meV per U below parallel spins. The list leaves out the state without moments, which lies at +1619."]}}